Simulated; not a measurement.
{"formula": "AuCr2Te4", "space_group": "Fd-3m", "property": "band gap", "method": {"name": "HSE06, without phonons or spin–orbit coupling", "program": "dft", "known_error": "In our tests HSE06 left no gap in two magnets that are measured to have one of about 1 eV or more."}, "notes": ["The calculation keeps the crystal's symmetry, so it could miss a gap that needs orbitals or charges to order, or atoms to pair.", "The remaining notes are on the crystal's structure and ground state.", "r²SCAN+rVV10 can give a metal moments that are too large, or that the real one lacks, and can choose the wrong order."], "structure": {"origin_choice": 2, "cell": {"a": 11.365}, "sites": [["Au", "8a", 0.125, 0.125, 0.125], ["Cr", "16d", 0.5, 0.5, 0.5], ["Te", "32e", 0.261, 0.261, 0.261]], "relaxed_in": "r²SCAN+rVV10", "starting_structure": "a guess, made by putting other elements into another crystal's structure, and relaxing or resizing it with learned potentials"}, "values": {"band_gap_eV": 0.0}, "ground_state": {"method": "r²SCAN+rVV10", "program": "dft", "energy_above_hull_meV_per_atom": 0, "band_gap_eV": 0.0, "band_gap_with_spin_orbit_eV": 0.0, "magnetic_order": "ferromagnetic"}, "notes_on_the_results": {"notes": ["Neither spin has a gap at the Fermi level in HSE06."]}, "run_times": {"this_property": ["HSE06 single point with band energies, 2 runs (14 atoms, 4×4×4 k-mesh, bands at 1 k-point, spin-polarised): 47 to 51 s each on 32 vCPUs.", "PBEsol+U single point, 6 runs (14 atoms, 2×2×2 k-mesh, spin-polarised): 7 to 12 s each on 4 vCPUs (AMD EPYC), summing to 58 s.", "PBEsol+U search for the lowest filling of the orbitals (14 atoms, 2×2×2 k-mesh, spin-polarised, light settings): 2.2 min on 4 vCPUs (AMD EPYC).", "Together these used 65 vCPU-minutes."]}}